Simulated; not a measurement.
{"title": "Zr dissolved in IrO₂", "series": ["Guests in IrO₂, on the Ir site", "Zr in conducting borides, oxides and phosphides, on a metal's site"], "method": "Plane-wave PAW DFT in our DFT code, in a neutral periodic cell of the ideal crystal, of fixed size, at 0 K, with no zero-point energy or spin–orbit coupling. The learned potentials PET-MAD-S 1.6 and PET-OMat-S 1.0 proposed starting structures, and give none of the values. r²SCAN relaxed them with quicker settings: a 2×2×2 k-mesh, a smearing of 0.2 eV, coarser grids, larger cores for a host's late metals, and plane waves that fade out around 390 eV. r²SCAN's energies are single points at those structures, on a 5×5×5 mesh (interpolated from a coarser one) with that cutoff at 570 eV and a search for lower electronic and magnetic states, and are extrapolated from a smearing of 0.1 eV to none. PBEsol, RPBE and optB86b-vdW gave single points on the coarse mesh, with spin only where r²SCAN has moments and with those structures stretched to each one's own lattice, and take r²SCAN's correction for the mesh.", "definitions": "A solution energy is that of putting one guest atom in the crystal, and is positive where that costs energy. The guest comes from hexagonal close-packed Zr. A removed host atom goes to a reservoir at either of two limits. Each is where the host meets that pure element (face-centred cubic Ir; O₂ gas) or, if that comes first, where the other element's vacancies cost nothing. Each method has its own limits, which are named as in r²SCAN. These are outer bounds, which ignore antisites, the host's other compounds and any that the guest would form. A relaxation volume is by how much the defect would swell the crystal at a fixed shape (which the bulk modulus also assumes), from the cell's pressure. The strain energy is roughly what that swelling would take off the solution energy, and hasn't been taken off. A route's highest saddle includes the making of any vacancy, and so is its activation energy in equilibrium, along its easiest direction. Routes and sites that aren't listed aren't compared, and may be lower.", "known_errors": "These solution energies haven't been checked against measurements. In compounds, activation energies were on average 51% off the measured ones, and 9 of 10 were too high. That misses our mark for the values. In tests, a final mesh 1.6 times as dense moved 9 solution energies by 0.03 eV on average (0.9% of their size, and 0.06 eV at most). Cells of twice the size moved 15 solution energies by 0.05 eV on average (1.4% of their size, and 0.19 eV at most). VASP in our DFT code's place moved 9 solution energies by 0.01 eV on average (0.3% of their size, and 0.03 eV at most).", "doubts": ["Some of these results are doubtful; see the notes after them."], "host": {"name": "IrO₂", "structure": "rutile", "space_group": "P4_2/mnm (136)", "r²SCAN lattice constants, Å": [4.488, 4.488, 3.161], "r²SCAN bulk modulus, GPa": 305, "supercell": "144 sites, at least 12.69 Å from their images", "formation energy, eV per atom": {"r²SCAN": -0.95, "PBEsol": -0.88, "RPBE": -0.61, "optB86b-vdW": -0.95}, "r²SCAN mean Bader charges, e": {"Ir": 1.86, "O": -0.93}, "r²SCAN chemical potentials, in eV from the pure elements'": {"Ir-rich": {"Ir": 0.0, "O": -1.43}, "O-rich": {"Ir": -2.86, "O": 0.0}}}, "sites": {"on the Ir site": {"solution energy, eV": {"against pure Ir": {"r²SCAN": -7.08, "PBEsol": -6.63, "RPBE": -6.86, "optB86b-vdW": -6.83}, "Ir-rich": {"r²SCAN": -7.08, "PBEsol": -6.63, "RPBE": -6.86, "optB86b-vdW": -6.83}, "O-rich": {"r²SCAN": -9.94, "PBEsol": -9.28, "RPBE": -8.69, "optB86b-vdW": -9.67}}, "agreement": "r²SCAN, PBEsol, RPBE and optB86b-vdW put its value against pure Ir from -7.08 to -6.63 eV, a spread of 6% of r²SCAN's value.", "in r²SCAN": {"guest's nearest atoms' distances, Å": {"O": [2.04, 2.04, 2.06, 2.07, 2.07, 2.07]}, "guest's Bader charge, e": 2.7, "guest's Bader volume, Å³": 9.8, "guest's moment, μB": 0.0, "relaxation volume, Å³": 6.7, "those distances in the perfect crystal, Å": {"O": [1.96, 1.96, 1.99, 1.99, 1.99, 1.99]}, "guest's distance from the site, Å": 0.0, "largest move of a host atom, Å": 0.08, "strain energy of the fixed cell, eV": 0.03, "atoms around the guest (x y z from it, Å)": "O -1.44 -1.44 0.00; O 1.44 1.44 0.00; O -0.89 0.89 -1.63; O 0.90 -0.90 -1.63; O -0.89 0.89 1.64; O 0.90 -0.90 1.63; Ir 0.00 0.00 -3.18; Ir 0.00 0.00 3.19; O -3.11 1.39 0.00; O -1.39 3.11 0.00; O 3.11 -1.40 0.00; O 1.40 -3.11 0.00"}}}, "compared": {"Ir-rich": {"each route's highest saddle over the guest on its lowest site, eV": {"by Ir vacancies": {"r²SCAN": 8.63, "PBEsol": 7.62, "RPBE": 6.25, "optB86b-vdW": 7.57}}}, "O-rich": {"each route's highest saddle over the guest on its lowest site, or in a pair with a vacancy where that lies lower, eV": {"by Ir vacancies": {"r²SCAN": 5.78, "PBEsol": 4.97, "RPBE": 4.43, "optB86b-vdW": 4.74}}, "such a pair's depth under the lowest site, with its vacancy paid for and with no clusters, eV": {"on Ir sites": {"r²SCAN": -0.79, "PBEsol": -0.07, "RPBE": -0.32, "optB86b-vdW": 0.01}}}}, "notes_on_the_results": {"doubts": ["The route by Ir vacancies has doubts, which its own record lists."]}, "run_times": ["r²SCAN relaxation of the perfect supercell, in our DFT code (144 atoms): 59 s on 16 vCPUs (AMD EPYC).", "r²SCAN single points at the full cutoff, on the fine mesh with a search for lower electronic states, and on the coarse mesh, in our DFT code (144 atoms): 539 s on 32 vCPUs (AMD EPYC).", "single points in PBEsol, RPBE, optB86b-vdW, in our DFT code (144 atoms): 159 s on 8 vCPUs (AMD EPYC).", "relaxations of a reference crystal or molecule in each functional, in our DFT code, 8 runs (1 to 6 atoms): 8 to 46 s each on 8 vCPUs (AMD EPYC, Intel Xeon).", "a search for single sites' forms with the learned potential PET-MAD-S 1.6, which only proposes structures (144 atoms): 214 s on 4 vCPUs (AMD EPYC).", "r²SCAN relaxations of one site, in our DFT code (144 atoms): 80 s on 8 vCPUs (AMD EPYC 9755).", "r²SCAN single points at the full cutoff, on the fine mesh with a search for lower electronic states, and on the coarse mesh, in our DFT code (144 atoms): 51 s on one H100.", "single points in PBEsol, RPBE, optB86b-vdW, in our DFT code (144 atoms): 22 s on one H100."]}